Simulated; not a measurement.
{"formula": "Hf2FeCo", "space_group": "P4/mmm", "property": "electric field gradients and quadrupole couplings", "method": {"name": "r²SCAN", "program": "dft", "known_error": "In our tests on 74 crystals, none a known magnet or with a U, 83 quadrupole couplings lay typically 10% from the measured ones, but small ones can be far off, and in four salts with nearly degenerate d orbitals Fe's Mössbauer splittings were mostly 1.6 to 3 times too large."}, "notes": ["The gradients are for atoms at rest. Vzz is the tensor's principal value of largest size. A coupling is the size of eQVzz/h, for the isotope's tabulated quadrupole moment Q (Stone, IAEA, INDC(NDS)-0833, 2021).", "Spin–orbit coupling is left out, which can move the gradients at and beside Hf. In our tests it moved some heavy elements' by next to nothing, and Bi's in Bi₂Se₃ by over half.", "The gradients are those of the magnetic state, whose order, uneven filling of the orbitals or slight distortion can give a site a gradient or an asymmetry that the structure's symmetry forbids. Where it makes a site's atoms differ, the largest is given. An NQR line leaves out the hyperfine field of that order, which would split it.", "The remaining notes are on the crystal's structure and ground state.", "r²SCAN puts the magnetic metals Cr, Fe and Co too low in energy beside many of their compounds, so one that has been made can seem unstable, most of all where that element is among its competing phases.", "r²SCAN can give a metal moments that are too large, or that the real one lacks, and can choose the wrong order."], "caution": "Some of these results are doubtful; see the notes after them.", "structure": {"cell": {"a": 3.152, "c": 6.315}, "sites": [["Hf", "2g", 0, 0, 0.2465], ["Fe", "1c", 0.5, 0.5, 0], ["Co", "1d", 0.5, 0.5, 0.5]], "relaxed_in": "r²SCAN", "starting_structure": "a calculated one from the Alexandria database"}, "values": {"sites": {"Hf": {"Vzz_1e21_V_per_m2": -0.07, "asymmetry": 0.0, "isotope": "177Hf", "quadrupole_coupling_size_MHz": 5.98, "highest_NQR_line_MHz": 1.28}, "Fe": {"Vzz_1e21_V_per_m2": 0.83, "asymmetry": 0.0}, "Co": {"Vzz_1e21_V_per_m2": -0.74, "asymmetry": 0.0, "Vzz_axis": "along c", "isotope": "59Co", "quadrupole_coupling_size_MHz": 7.55, "highest_NQR_line_MHz": 1.62}}}, "ground_state": {"method": "r²SCAN", "program": "dft", "energy_above_hull_meV_per_atom": 29, "magnetic_order": "ferromagnetic"}, "notes_on_the_results": {"notes": ["By Löwdin's projections, Co's d orbitals hold 7.80 electrons, and dxy + dx²−y² − (dxz + dyz)/2 − dz² is −0.01, with z along the axis of Vzz. These counts move charge from anions to cations, so they compare only between sites with like neighbours, and to about 0.03 electron. A positive imbalance makes Vzz more positive, but uneven p orbitals, which aren't counted, often outweigh it.", "At Hf and Fe, a coarser mesh of k-points may change the gradient by up to a quarter, or by 0.04 × 10²¹ V/m² where it is small.", "The remaining notes are on the crystal's structure and ground state.", "Another structure of this formula, one built by analogy with a form of Hf₂FeRh, in space group Fm-3m, lies 5 meV per atom below the crystal."]}, "run_times": {"this_property": ["r²SCAN single point with electric field gradients, 2 runs (4 atoms, spin-polarised): 54 s (5,832 k-points) and 2.5 min (15,552 k-points) on 16 vCPUs (AMD EPYC).", "r²SCAN single point (4 atoms, 3,456 k-points, spin-polarised): 1.8 min on 4 vCPUs (AMD EPYC).", "Together these used 61 vCPU-minutes."]}}